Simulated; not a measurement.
{"formula": "K3ErSb2O6", "space_group": "P-3m1", "property": "Mössbauer parameters", "of": {"nucleus": "121Sb"}, "method": {"name": "r²SCAN", "program": "our DFT code", "known_error": "In our tests its isomer shifts missed 16 measured ones by 0.5 mm/s on average, and its quadrupole couplings missed 83 measured ones of various elements, three of them Sb's, by 10% in the median."}, "notes": ["The parameters are for atoms at rest. Velocities are for the γ ray of 37.13 keV. The coupling is eQVzz, for the ground level's tabulated quadrupole moment Q of −543 mb (Stone, IAEA, INDC(NDS)-0833, 2021).", "The isomer shift is against InSb, from the density at the nucleus by a straight line that is fitted to the measured shifts of 16 sites. In our tests that line put InSb itself at +0.47 mm/s, and not at zero. How well it ranks similar crystals hasn't been tested. Any hyperfine field from the 4f moments of Er is left out.", "Spin–orbit coupling is left out, which can move the gradients at and beside Sb. In our tests it moved some heavy elements' by next to nothing, and Bi's in Bi₂Se₃ by over half.", "The remaining notes are on the crystal's structure and ground state.", "Er is calculated as trivalent, with its 4f electrons held in the core, so their moment and levels are left out. Its PAW file is pslibrary's, regenerated with an added f projector that was set by agreement with VASP.", "The gap in r²SCAN is usually too narrow, but the 4f levels that are left out, above all Pr's and Tb's, can really lie inside a wide gap, and make the real one narrower still.", "The ground state's values with spin–orbit coupling are our DFT code's without it, plus the changes that VASP finds in r²SCAN, since our DFT code can't add it with our PAW files that hold 4f electrons in the core."], "values": {"sites": {"Sb": {"isomer_shift_mm_per_s": 0.66, "quadrupole_coupling_mm_per_s": 13.92, "Vzz_1e21_V_per_m2": -31.7, "asymmetry": 0, "Vzz_axis": "along c"}}}, "structure": {"cell": {"a": 6.013, "c": 7.076}, "sites": [["K", "1a", 0, 0, 0], ["K", "2d", "1/3", "2/3", 0.3541], ["Er", "1b", 0, 0, 0.5], ["Sb", "2d", "1/3", "2/3", 0.8217], ["O", "6i", 0.1717, 0.8283, 0.6881]], "relaxed_in": "r²SCAN", "starting_structure": "a calculated one from the Alexandria database"}, "ground_state": {"method": "r²SCAN", "program": "our DFT code", "energy_above_hull_meV_per_atom": 0, "magnetic_order_without_4f_moments": "none"}, "notes_on_the_results": {"notes": ["By Löwdin's projections, Sb's valence shell holds 1.50 s and 2.22 p electrons, of which the p orbital along the axis of Vzz holds 1.02 electrons, and the two across it 0.60 each on average. These counts move charge from anions to cations, so they compare only between sites with like neighbours, and to about 0.03 electron. In our tests such counts followed large changes of a gradient, but not always those of about 10%. In a few test crystals an s electron was worth about −19 mm/s of shift, and a p electron +1."]}, "run_times": {"this_property": ["Our DFT code, r²SCAN single point with electric field gradients (12 atoms, 180 k-points): 15 s on 4 vCPUs (Intel Xeon).", "Our DFT code, r²SCAN single point (12 atoms, 180 k-points): 26 s on 4 vCPUs (Intel Xeon).", "Together these used 2.7 vCPU-minutes."]}}